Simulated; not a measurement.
{"formula": "YBiO4", "space_group": "P2/c", "property": "point defect", "of": {"defect": "O vacancy", "site": ["O", "4g", 0.2529, 0.4508, 0.9779]}, "method": {"name": "r²SCAN supercell at one k-point, searched from several starting structures in PBEsol, corrected for its size, and set against HSE06's band edges", "program": "VASP 6.6.1, with our DFT code for the band edges and the permittivity, and pydefect 0.10.1 for the correction", "known_error": "Seven anion vacancies' levels were 0.6 eV from measured ones on average; formation energies were 0.5 eV off for Schottky and Frenkel pairs, nearly all in halides, and a like calculation of neutral oxygen vacancies was 0.8 eV off."}, "notes": ["The remaining notes are on the crystal's structure and ground state.", "The gap in r²SCAN is typically 20 to 30% too narrow, by our tests."], "caution": "Some of these results are doubtful; see the notes after them.", "values": {"host_band_gap_eV": 2.16, "stable_charges": null, "transition_levels": [{"charges": "+2/+1", "above_valence_band_eV": null, "below_conduction_band_eV": null}], "formation_energy_with_fermi_level_at_valence_band_top_eV": {"+2": -2.18, "+1": null}, "formation_energy_with_fermi_level_in_mid_gap_eV": -0.02, "growth_for_these_energies": {"chemical_potentials_from_elements_at_0_K_eV": {"O": -0.13}, "in_equilibrium_with": ["solid Y₃BiO₇ (structure by analogy)", "solid Bi₄O₇ from the Materials Project"]}}, "structure": {"cell": {"a": 5.251, "b": 5.509, "c": 5.469, "beta": 94.39}, "sites": [["Y", "2e", 0, 0.2341, 0.25], ["Bi", "2f", 0.5, 0.7147, 0.25], ["O", "4g", 0.2442, 0.0593, 0.5709], ["O", "4g", 0.2529, 0.4508, 0.9779]], "relaxed_in": "r²SCAN", "starting_structure": "a calculated one, made by putting other elements into a structure from the Materials Project or the Crystallography Open Database and relaxing it with the learned potential PET-OMat"}, "ground_state": {"method": "r²SCAN", "program": "our DFT code", "energy_above_hull_meV_per_atom": 0, "magnetic_order": "none"}, "notes_on_the_results": {"notes": ["Charges from +2 to 0 were calculated, in a supercell of 72 atoms whose images lie 9.6 Å apart. There, at one mean-value k-point, away from Γ, VASP relaxed seven defect structures with PBEsol, and then, with r²SCAN, the best at each charge that the defect held. A relaxation stops, often at its first step in the second functional, once it is predicted to gain under 4 meV more in the first or 8 meV in the second, and that gain is counted. One that runs out of steps may have up to 50 meV left. The size correction (after Kumagai and Oba) uses a static permittivity of 18 to 32 by axis. Of two sites it is on the one that is lowest at a charge of +2, by 0.30 eV in PBEsol. Its other charges were started only there, and on another site its levels may differ.", "Aligned by the mean electrostatic potential, HSE06's valence-band top lies 0.81 eV below r²SCAN's, and its conduction-band bottom 0.22 eV above r²SCAN's, whose gap is 1.12 eV with the supercell's settings. These values leave out spin–orbit coupling, which widens the ground state's gap by 0.03 eV. Unless it is said below, a deep level stays put while those edges move, so its depth changes by that edge's shift.", "The level (+2/+1) isn't settled: at a charge of +1, the search for a trapped electron found only one that has at most a quarter of its orbital on any one atom, and whose depth this method can't give. Such a carrier can still be a small polaron that one atom shares with its neighbours. By r²SCAN or r²SCAN+rVV10, with the self-interaction taken out, most that we examined had over two thirds of their orbital on seven atoms. Whatever that state's energy, the charges +2 and 0 cross 1.69 eV above the valence-band top and 0.47 eV below the conduction-band bottom.", "At a charge of +2, its 2 nearest Bi (at first 2.08 to 2.39 Å away) move about 0.25 Å outwards, and its 2 nearest Y (at first 2.39 to 2.47 Å away) move about 0.15 Å outwards. At a charge of 0, its 2 nearest Bi (at first 2.08 to 2.39 Å away) move by up to 0.3 Å outwards and 0.2 Å inwards, and its 2 nearest Y (at first 2.39 to 2.47 Å away) move about 0.15 Å outwards.", "By these energies the crystal can't form from O₂ at 1000 K and 1 bar (−1.10 eV for O), so the growth that needs the least of that gas is taken, whether or not it is the best.", "No run was made at a negative charge, since the search stops where PBEsol shows no level of the defect's own for more electrons, so such a state isn't ruled out.", "These further numbers aren't settled. A state at a charge of +1 isn't counted, since a carrier might trap itself more deeply. If it is counted, then by r²SCAN's own states, at +2, +1 and 0, the metastable (+2/+1) lies 0.37 eV below the conduction-band bottom. At a charge of +1 the search for a trapped electron found one that is bound by 0.45 eV, but only 22% of it lies on its leading atom. The distortion that traps the electron costs 0.72 eV, so that its light would peak at 0.99 eV.", "Whether a charge more negative than +1 is stable isn't known, since that turns on an energy that this method can't give.", "These numbers aren't settled, and are only for information. The charges that came out stable are +2 and 0. With the Fermi level at the valence-band top, the formation energy came out at −0.06 eV or less at a charge of +1 and 1.20 eV at 0. A bound isn't a run's energy, but that of the next charge with a weakly bound carrier added. Counted from the valence-band top, the runs put the level (+2/0) at 1.69 eV.", "With the Fermi level less than 1.09 eV above the valence-band top its energy is below zero, so it would form until it had pushed the Fermi level back."]}, "run_times": {"this_property": ["Our DFT code, r²SCAN single point (12 atoms, 60 k-points): 5 s on 4 vCPUs (Intel Xeon 6975P-C).", "Our DFT code, HSE06 single point with band energies (12 atoms, 90 k-points, bands at 1 k-point): 70 s on 16 vCPUs (AMD EPYC).", "Our DFT code, r²SCAN single point with band energies (12 atoms, 126 k-points, bands at 4 k-points): 10 s on 4 vCPUs (AMD EPYC).", "Our DFT code, r²SCAN DFPT Γ-point phonons, permittivity and Born charges with their ground state (12 atoms, 150 k-points, further k-points of its own for the field's response): 2.1 min on 16 vCPUs (AMD EPYC).", "pydefect, finite-size charge corrections, 10 runs: 2 to 3 s each on 4 vCPUs (AMD EPYC), summing to 24 s.", "Its runs, timed or not, include those on the perfect crystal, and any on an element, but not those behind its hull of competing phases."]}}